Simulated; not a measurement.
{"material": "Pnma SrRuO₃(010) on P4/mmm FePt(001)", "family": "joints between two conductors", "design": {"substrate": "FePt", "film": "SrRuO3", "fit": 1}, "method": "One abrupt interface between two stoichiometric slabs in vacuum, at 0 K, with the film strained to the substrate. Indices are on the axes of each space group's standard setting. Each crystal was relaxed beforehand in r²SCAN+rVV10 in VASP. The learned potential PET-MAD ranked its faces and endings, and with D3 chose the arrangement, and but for magnetic metals and some other magnets set the film's thinning and inner displacements and each slab's far face, which DFT holds as they are. r²SCAN+rVV10 in our DFT code (PAW, 480 eV, dipole correction) relaxed up to 6 Å on each side of the interface, and the same atoms of each slab alone, for up to three pairs of endings. The values are those of the pair with the highest work of separation less the cost of its two cuts, which is the potential's less what the bare slabs gain in DFT.", "check_against_measurements": {"summary": "The works were compared with published values for 30 pairs. The 6 pairs of solid elements, whose values rest on estimated surface energies, were 0.27 J/m² off (root mean square), but the 24 of a metal on a carbide, nitride or boride, mostly measured as liquid drops and then raised by 28% (the median by which the solid metals' calculated surface energies exceed their liquids' measured surface tensions), were 1.3 J/m² too high on average, and their differences hardly beat predicting none (1.15 against 1.26 J/m²). The work functions of 41 faces, nearly all of elements, were 0.31 eV off, and 0.11 eV too low on average. Works between other compounds, and the distance, are unchecked. About a fifth of the library was added after this comparison: most of its magnets, ordered alloys and semimetals, every crystal of over 24 atoms, and those with Pr, Nd or a noble gas.", "properties": {"work of separation": {"bar": "missed, with an error in a change of 1.18 J/m², against a bar of 0.45 and 1.44 for predicting no change", "least_change_taken_as_resolved": "1.45 J/m²"}, "contact potential": {"bar": "missed, with an error in a change of 0.41 eV, against a bar of 0.30 and 0.82 for predicting no change", "least_change_taken_as_resolved": "0.45 eV"}}}, "warnings": ["Nothing tests whether the two crystals would react, or whether this interface could be grown. Other faces, endings or oxygen contents can give very different values."], "substrate": {"formula": "FePt", "space_group": "P4/mmm", "lattice_lengths_A": [2.727, 2.727, 3.709], "face": "(001)", "cells_in_the_ending": 1, "outer_planes_before_relaxing": "Fe, Pt at 1.9 Å", "bare_work_function_eV": 4.53}, "film": {"formula": "SrRuO3", "space_group": "Pnma", "lattice_lengths_A": [5.531, 7.848, 5.568], "face": "(010)", "cells_in_the_ending": 1, "outer_planes_before_relaxing": "Ru₂O₂, O₂ at 0.5 Å, Sr₂O₂ at 2.2 Å", "note": "The lattice lengths are the unstrained crystal's, and the bare levels the strained film's.", "bare_work_function_eV": 4.74}, "fit": "1 cell of SrRuO₃(010) on 4 of FePt(001), with [001] along [100], in 29.8 Å² and 62 atoms; the film is strained by −1.4% and −2.0% in the plane and +1.9% along its normal", "values": {"work_of_separation_J_per_m2": 4.61, "shortest_distance_across_A": 1.92, "contact_potential_eV": 0.2}, "standard_errors": {}, "definitions": {"work_of_separation_J_per_m2": "The energy to part the interface into two relaxed slabs, with the film still strained.", "shortest_distance_across_A": "The shortest distance between an atom of the substrate and one of the film.", "contact_potential_eV": "The film's work function less the substrate's, on the bare faces that join."}, "search": ["the learned potential PET-MAD, with D3's dispersion, relaxed 32 placings of 4 pairs of endings, and has a work of separation of 6.64 J/m² for this one", "FePt ends, before relaxing and in one cell of its face, in Fe, Pt at 1.9 Å", "SrRuO₃ ends, before relaxing and in one cell of its face, in Ru₂O₂, O₂ at 0.5 Å, Sr₂O₂ at 2.2 Å", "the potential has no spin, and was given Cr in place of Fe", "in the search, ferromagnetic FePt kept its bulk's structure throughout", "in the search, ferromagnetic SrRuO₃ kept its bulk's structure throughout"], "other_endings": [], "bonding": "shortest distance across 1.92 Å (O–Fe, the film's atom first); contacts within 1.17 times their covalent radii and 0.7 Å of both atoms' shortest: O–Fe 13.4 per nm² at 1.92–1.97 Å, Ru–Fe 13.4 per nm² at 2.61–2.63 Å", "structure": {"cell_A": [[5.454, 0.0, 0.0], [0.0, 5.454, 0.0], [0.0, 0.0, 38.4]], "symbols": "Pt Fe Pt Fe Pt Fe Pt Fe Pt Fe Pt Fe Pt Fe Pt Fe Pt Fe Pt Fe Pt Fe Pt Fe Pt Fe Pt Fe Pt Fe Pt Fe Sr Sr O O O O Ru Ru O O Sr Sr O O O O Ru Ru O O Sr Sr O O O O Ru Ru O O", "substrate_atoms": 32, "positions_from_the_learned_potential_A": [[1.36, 1.36, 6.77], [0.0, 0.0, 8.62], [1.36, 1.36, 10.48], [0.0, 0.0, 12.33], [1.36, 1.36, 14.19], [0.0, 0.0, 16.04], [1.36, 1.36, 17.9], [0.0, 0.0, 19.75], [1.36, 4.09, 6.77], [0.0, 2.73, 8.62], [1.36, 4.09, 10.48], [0.0, 2.73, 12.33], [1.36, 4.09, 14.19], [0.0, 2.73, 16.04], [1.36, 4.09, 17.9], [0.0, 2.73, 19.75], [4.09, 1.36, 6.77], [2.73, 0.0, 8.62], [4.09, 1.36, 10.48], [2.73, 0.0, 12.33], [4.09, 1.36, 14.19], [2.73, 0.0, 16.04], [4.09, 1.36, 17.9], [2.73, 0.0, 19.75], [4.09, 4.09, 6.77], [2.73, 2.73, 8.62], [4.09, 4.09, 10.48], [2.73, 2.73, 12.33], [4.09, 4.09, 14.19], [2.73, 2.73, 16.04], [4.09, 4.09, 17.9], [2.73, 2.73, 19.75], [1.34, 1.44, 31.63], [4.11, 4.17, 31.63], [1.66, 4.03, 31.63], [3.79, 1.3, 31.63], [5.29, 2.85, 29.86], [0.16, 0.12, 29.86], [4.09, 1.32, 29.63], [1.36, 4.05, 29.63], [2.88, 5.25, 29.4], [2.57, 2.53, 29.4], [1.38, 1.2, 27.63], [4.07, 3.93, 27.63], [1.06, 4.07, 27.63], [4.39, 1.34, 27.63], [2.57, 2.53, 25.86], [2.88, 5.25, 25.86], [1.36, 4.05, 25.63], [4.09, 1.32, 25.63], [0.16, 0.12, 25.4], [5.29, 2.85, 25.4], [1.34, 1.44, 23.63], [4.11, 4.17, 23.63], [1.66, 4.03, 23.63], [3.79, 1.3, 23.63], [5.29, 2.85, 21.86], [0.16, 0.12, 21.86], [4.09, 1.32, 21.63], [1.36, 4.05, 21.63], [2.88, 5.25, 21.4], [2.57, 2.53, 21.4]], "relaxed_positions_A": [[1.36, 1.36, 6.77], [0.0, 0.0, 8.62], [1.36, 1.36, 10.48], [0.0, 0.0, 12.33], [1.36, 1.36, 14.19], [-0.0, -0.0, 16.04], [1.36, 1.37, 17.92], [0.07, 0.08, 19.77], [1.36, 4.09, 6.77], [0.0, 2.73, 8.62], [1.36, 4.09, 10.48], [0.0, 2.73, 12.33], [1.36, 4.09, 14.19], [0.01, 2.72, 16.04], [1.36, 4.09, 17.9], [-0.08, 2.81, 19.76], [4.09, 1.36, 6.77], [2.73, 0.0, 8.62], [4.09, 1.36, 10.48], [2.73, 0.0, 12.33], [4.09, 1.36, 14.19], [2.72, 0.01, 16.04], [4.1, 1.37, 17.9], [2.78, -0.07, 19.71], [4.09, 4.09, 6.77], [2.73, 2.73, 8.62], [4.09, 4.09, 10.48], [2.73, 2.73, 12.33], [4.09, 4.09, 14.19], [2.73, 2.73, 16.04], [4.09, 4.09, 17.92], [2.67, 2.67, 19.71], [1.34, 1.44, 31.75], [4.11, 4.17, 31.75], [1.66, 4.02, 31.75], [3.79, 1.3, 31.75], [5.29, 2.84, 29.98], [0.16, 0.11, 29.98], [4.09, 1.32, 29.75], [1.36, 4.04, 29.75], [2.88, 5.25, 29.52], [2.57, 2.52, 29.52], [1.38, 1.19, 27.75], [4.07, 3.92, 27.75], [1.06, 4.06, 27.75], [4.39, 1.34, 27.75], [2.5, 2.47, 25.96], [2.95, 5.2, 25.95], [1.36, 4.06, 25.76], [4.1, 1.33, 25.76], [0.24, 0.21, 25.58], [5.22, 2.93, 25.58], [1.35, 1.45, 23.72], [4.11, 4.18, 23.72], [1.54, 4.06, 23.82], [3.91, 1.34, 23.82], [5.19, 3.0, 21.72], [0.26, 0.27, 21.72], [4.09, 1.37, 21.53], [1.37, 4.1, 21.53], [3.02, 5.16, 21.6], [2.43, 2.44, 21.6]], "largest_force_eV_per_A": 0.066}, "run_times": ["structure search with the learned potential PET-MAD and D3 (62 atoms): 114 s on 16 vCPUs (AMD EPYC).", "r²SCAN+rVV10 relaxation of a slab in our DFT code, 3 runs (30 to 62 atoms): 43 to 1,169 s each on 16 vCPUs (AMD EPYC, Intel Xeon).", "r²SCAN+rVV10 single point of a slab in our DFT code, 3 runs (30 to 62 atoms): 42 to 546 s each on 16 vCPUs (AMD EPYC, Intel Xeon)."]}